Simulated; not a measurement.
{"property": "capture of carriers at a defect's level", "host": "β-Si₃N₄", "formula": "Si3N4", "space_group": "P6_3/m", "defect": "Fe on a site of Si", "symbol": "Fe_Si", "level": "(0/-1)", "series": ["Capture at the levels of Fe_Si in β-Si₃N₄", "Capture at the (0/-1) level of Fe_Si in β-Si₃N₄, alone and with a neighbouring defect", "Capture at the (0/-1) level of defects on a site of Si in β-Si₃N₄", "Capture at the (0/-1) level of Fe on a cation's site, in several hosts"], "method": "Every value is calculated by DFT, and not measured, in our plane-wave PAW DFT code. Each is under its method's name: the screened hybrid HSE06; DD-r²SCAN, which is r²SCAN with a share of 1/ε∞ = 0.248 of unscreened exact exchange; the middle-range hybrid HISS; or plain r²SCAN, whose gap is too narrow. The cell has 168 sites, on r²SCAN's lattice, with one mean-value k-point and smooth cutoffs centred on 480 eV (HSE06 and HISS) and 510 eV (DD-r²SCAN and r²SCAN). Each charge's start came from a search of many sites, shapes and spins in r²SCAN and HSE06. HSE06 relaxed those starts. To find two states that a downhill path joins, one charge's structure is then given the other charge and relaxed. Each method relaxed both states at those spins, and followed each along the line through the minima, with closed shells kept unpolarised. Lower electronic states were searched for at both minima's structures, and not at the other points. The points take a looser SCF tolerance than the default, which moved a test's energy by under 0.2 meV. Where the carrier leaves its orbital on the defect, the difference of the two curves is extended as a straight line. Levels have Kumagai and Oba's correction (Phys. Rev. B 89, 195205), and count from that method's own band edges. The ions beyond the cell are added, as a second vibration that a point charge displaces, to the relaxation energies, Huang–Rhys factors, light, barriers and cross-sections. Cross-sections follow Alkauskas, Yan and Van de Walle (Phys. Rev. B 90, 075202), on each method's anharmonic curves. All take HSE06's electron–phonon coupling with the bands within 26 meV of the edge, uncorrected for the cell's charge, and a point charge's Sommerfeld factor at HSE06's harmonic mean mass. That analysis is by our own code. There is no spin–orbit coupling, dispersion term, vibrational entropy or narrowing of the gap by vibrations.", "lab_check": {"result": "This kind missed most of the marks that were set before it was compared with measurements. Only its levels passed. The figures are HSE06's, mostly for Si, Ge and GaN, and no gate oxide or silicon nitride was checked.", "levels": "Passed in HSE06 and DD-r²SCAN, and missed in the other two. 55 of 57 were found, and missed by 0.13 eV on average (10% of the gap), and by up to 0.67. DD-r²SCAN's missed by 0.13, HISS's by 0.18 and r²SCAN's by 0.28. Differences within a host missed by 0.14 eV, which is 90% of their mean size, though those over 0.2 eV had the right sign in 93% of pairs. The only three in oxides (Ga₂O₃ and ZnO) were all about 0.4 eV too shallow (34 to 71% of their depth). HSE06's gaps of GaN and AlN are 8% too narrow, and the other hybrids' 5 to 16% too wide. Oxides' gaps may be further off.", "relaxation_energies": "Missed. 20 were too large by 0.17 eV on average (53% of the measured mean), as an offset and not a factor, and the other hybrids' were larger still. In GaN about 0.07 eV of that comes from how the measured ones are defined. Changes within a host were good to 28%, and those over 0.1 eV had the right sign in 96% of pairs. Ten phonon energies were 37% too low, largely as they leave out the ions beyond the cell.", "light": "Missed. All 16 energies were too low, by 0.45 eV on average (17%; DD-r²SCAN's missed by 12% and HISS's by 11%) and by up to 1.3 in ZnO, though changes over 0.2 eV within a host all had the right sign. Ten widths in GaN were within 11% on average, but their order was unreliable.", "cross_sections": "Missed badly. 30 of 44 got a value. The 16 that release under three times their relaxation energy were off by a median factor of 10, and by up to 10⁵. The other 14 were off by a median factor of about 6,000, and by up to 10¹⁰ or more, nearly all too low, as were all 7 at attractive centres.", "barriers": "Missed. The cross-sections' own had a value for only 11, which missed by 0.02 eV on average, or as much as their size. Of the 16 classical barriers on the curves, 8 were under 0.1 eV, and the rest were 0.12 to 2.3 eV. So a high barrier or a small cross-section here doesn't show that the real capture is slow."}, "known_error": "A random sample, of 69 levels of 25 defects, was repeated in HSE06 in a cell about twice as large, at one k-point. In gaps over 2 eV the levels moved by 0.3% of the gap on average, the relaxation energies by 1.5% of their mean and the barriers by 5% of theirs. In narrower gaps those were 1.3%, 7% and 27%, the last mostly in a few cases. Cross-sections typically moved under twofold, but at worst by over 10⁵ (in Ge). By the later, fuller set of those repeats, about one in nine distances between the minima, and one in seven Huang–Rhys factors, moved by 10% or more. Searching 26 crossings in all coordinates changed their barriers by about 20% of their mean, and lowered 5 by over 0.1 eV. In a small cell, VASP's HSE06 repeated 172 sums of the two relaxation energies to 0.3% of their mean in the wider gaps, and to 0.5% in the narrower. In one more it ended in another electronic state, and was 55% higher. A barrier that rests on an extended curve is rough. Searching 47 defects again, with three times the random moves, found a state that was over 0.1 eV lower at 5 of their 154 stable charges (3%), all in oxides.", "definitions": "Q is the mass-weighted distance along the straight line from the higher charge's minimum (x = 0) to the lower's (x = 1). A charge's relaxation energy is its energy at the other's structure above its own minimum. Its phonon energy is from the cell's curvature along Q about that minimum, and its Huang–Rhys factor counts the phonons in its relaxation. A barrier on the curves is the least classical energy at which the two states meet, with the carrier at its band's edge. Tunnelling or a crossing off the line can make a real activation energy far lower, and a repulsive centre's field adds to it. Marcus's is (released − λ)²/4λ, for the mean relaxation energy λ, where the two are within twofold. A capture is inverted if it releases more than the final charge's relaxation energy. Light's energies are vertical ones, between the level and that band's edge. They're given where they lie in the gap and both charges keep the carrier on the defect, and don't show that it glows. A width is at half height, for a Gaussian. It takes one vibration along the line for all those in the cell, and so is narrower than they would give wherever soft and stiff ones both take part. A cross-section is for direct capture by many phonons alone, into one final structure, and is the coefficient over √(3kT/m), with the density-of-states mass. It leaves out capture through excited or hydrogen-like states, other vibrations, Auger capture and light, so a real one can be far larger. The carrier is taken to be in its band, though many oxides trap holes by themselves. A host's atom between the sites, with an empty site beside it, has sometimes just swung aside by about 1 Å, with its bonds whole. A small v is a vacancy.", "notes_with_values_in_HSE06_unless_they_name_another_method": ["Some of these results are doubtful; see the notes after them."], "band_gap_eV": {"HSE06": 5.77, "DD-r²SCAN": 6.95, "HISS": 6.62, "r²SCAN": 4.99}, "level_above_valence_band_eV": {"HSE06": 0.74, "DD-r²SCAN": 1.26, "HISS": 1.14, "r²SCAN": 0.58}, "distance_between_the_minima_u½Å": {"HSE06": 0.95, "DD-r²SCAN": 1.06, "HISS": 1.09, "r²SCAN": 0.79}, "longest_move_of_an_atom_Å": {"HSE06": 0.09, "DD-r²SCAN": 0.1, "HISS": 0.1, "r²SCAN": 0.07}, "part_of_each_relaxation_energy_from_ions_beyond_the_cell_eV": 0.21, "states": [{"charge": 0, "net_spin_μB": 4, "structure_in_HSE06": "One Fe lies on a 4-fold site of Si, with 4 N at 1.87 to 1.92 Å.", "relaxation_is_a_rough_one_from_an_extended_curve_in": "HSE06 and r²SCAN", "relaxation_energy_eV": {"HSE06": 0.62, "DD-r²SCAN": 0.74, "HISS": 0.8, "r²SCAN": 0.57}, "phonon_energy_meV": {"HSE06": 62, "DD-r²SCAN": 63, "HISS": 64, "r²SCAN": 71}, "Huang_Rhys_factor": {"HSE06": 8.2, "DD-r²SCAN": 10.0, "HISS": 11.0, "r²SCAN": 6.7}}, {"charge": -1, "net_spin_μB": 5, "structure_in_HSE06": "One Fe lies on a 4-fold site of Si, with 4 N at 1.89 to 1.90 Å.", "relaxation_energy_eV": {"HSE06": 0.73, "DD-r²SCAN": 0.85, "HISS": 0.89, "r²SCAN": 0.63}, "phonon_energy_meV": {"HSE06": 72, "DD-r²SCAN": 72, "HISS": 73, "r²SCAN": 76}, "Huang_Rhys_factor": {"HSE06": 8.8, "DD-r²SCAN": 11.0, "HISS": 11.0, "r²SCAN": 7.2}}], "electron_capture": {"reaction": "Fe_Si(0) + e⁻ → Fe_Si(-1)", "centre": "neutral", "energy_released_eV": {"HSE06": 5.03, "DD-r²SCAN": 5.69, "HISS": 5.48, "r²SCAN": 4.41}, "barrier_rests_on_an_extended_curve_in": "HISS", "barrier_on_the_curves_eV": {"HSE06": "over 2.5", "DD-r²SCAN": "over 2.5", "HISS": "over 2.5", "r²SCAN": "over 2.5"}, "Marcus's_barrier_eV": {"HSE06": "over 2.5", "DD-r²SCAN": "over 2.5", "HISS": "over 2.5", "r²SCAN": "over 2.5"}, "emitted_light_eV": {"HSE06": 4.3, "DD-r²SCAN": 4.84, "HISS": 4.59, "r²SCAN": 3.78}, "its_width_at_0_K_eV": {"HSE06": 0.6, "DD-r²SCAN": 0.63, "HISS": 0.65, "r²SCAN": 0.59}, "absorbed_light_that_frees_the_carrier_eV": {"DD-r²SCAN": 6.43, "HISS": 6.29}, "doubts_on_the_cross_section": "In HSE06 the capture releases over three times its relaxation energy, where one vibration gives far too little, and other routes usually take over. The coupling along the line is very weak, as it is where symmetry forbids it, so other vibrations, or a band just past the edge, may carry the capture.", "direct_multiphonon_cross_section_at_300_K_cm²": {"HSE06": "under 1e-24", "DD-r²SCAN": "under 1e-24", "HISS": "under 1e-24", "r²SCAN": "under 1e-24"}, "in_HSE06": {"coupling_eV_per_u½Å": 0.0005, "coupling_taken_at": "Fe_Si(0)", "Sommerfeld_factor_at_300_K": 1.0}}, "hole_capture": {"reaction": "Fe_Si(-1) + h⁺ → Fe_Si(0)", "centre": "attractive", "energy_released_eV": {"HSE06": 0.74, "DD-r²SCAN": 1.26, "HISS": 1.14, "r²SCAN": 0.58}, "barrier_rests_on_an_extended_curve_in": "HSE06, DD-r²SCAN, HISS and r²SCAN", "barrier_on_the_curves_eV": {"HSE06": 0.01, "HISS": 0.04, "r²SCAN": 0.0}, "Marcus's_barrier_eV": {"HSE06": 0.0, "DD-r²SCAN": 0.07, "HISS": 0.03, "r²SCAN": 0.0}, "emitted_light_eV": {"DD-r²SCAN": 0.52, "HISS": 0.34}, "absorbed_light_that_frees_the_carrier_eV": {"HSE06": 1.47, "DD-r²SCAN": 2.11, "HISS": 2.04, "r²SCAN": 1.21}, "doubts_on_the_cross_section": "A value over 4.2e-14 cm² passes what s-wave scattering allows at 300 K, so it only shows that the capture is very fast.", "direct_multiphonon_cross_section_at_300_K_cm²": {"HSE06": 1.1e-13, "DD-r²SCAN": 2.6e-14, "HISS": 7.1e-14, "r²SCAN": 7.9e-14}, "its_range_among_the_hybrids_in_decades": 0.6, "in_HSE06": {"coupling_eV_per_u½Å": 0.05, "coupling_taken_at": "Fe_Si(0)", "Sommerfeld_factor_at_300_K": 21.0, "coefficient_at_300_K_cm³_per_s": 1.2e-06, "cross_section_cm²": {"150 K": 2.1e-13, "450 K": 7e-14}, "its_activation_energy_near_300_K_eV": -0.03}}, "agreement_between_methods": {"the_level_lies": {"in the gap's lower half": "HSE06, DD-r²SCAN, HISS and r²SCAN"}, "the_lower_barrier_on_the_curves_is": {"the hole's": "HSE06, DD-r²SCAN, HISS and r²SCAN"}, "the_electron's_capture_is": {"inverted": "HSE06, DD-r²SCAN, HISS and r²SCAN"}, "the_hole's_capture_is": {"inverted": "HSE06, DD-r²SCAN, HISS and r²SCAN"}, "range_of_λ_among_the_hybrids_as_percent_of_its_mean": 23}, "atoms_in_HSE06": {"orbital_that_takes_the_carrier": "By Löwdin's projections at x = 0.5 and one k-point, which can make like atoms differ, it has 56% on N4 (mostly p), 7% on N6 (mostly p) and 7% on N7 (mostly p), and 5% on the half of the atoms that is furthest from the defect.", "bonds_and_near_distances_that_change_most_Å_from_0_to_-1": ["Si1–N4 1.766 → 1.679", "Si2–N4 1.765 → 1.678", "N4–Fe1 1.923 → 1.895", "N2–Fe1 1.868 → 1.894", "N1–Fe1 1.868 → 1.894", "Si1–N5 1.723 → 1.749"], "columns": "atom | place at x = 0, in Å from the defect's middle | move to x = 1, in Å | moments at x = 0 and 1, in μB | Bader charges likewise", "nearest_atoms": ["Fe1 | 0.00 0.00 0.00 | 0.03 -0.02 0.00 | 3.92 4.01 | 1.67 1.67", "N1 | -0.01 0.97 -1.59 | 0.01 0.00 -0.02 | 0.17 0.15 | -2.16 -2.21", "N2 | -0.01 0.97 1.59 | 0.01 0.00 0.02 | 0.17 0.15 | -2.16 -2.21", "N3 | -1.48 -1.17 0.00 | -0.01 0.01 0.00 | 0.19 0.16 | -2.17 -2.20", "N4 | 1.50 -1.20 0.00 | 0.01 0.00 0.00 | -0.46 0.17 | -1.71 -2.19", "N5 | 2.80 1.29 0.00 | 0.00 -0.01 0.00 | 0.01 0.01 | -2.39 -2.39", "Si1 | 3.08 -0.41 0.00 | -0.07 -0.04 0.00 | -0.01 0.03 | 3.19 3.19", "Si2 | 1.20 -2.94 0.00 | 0.00 0.09 0.00 | -0.02 0.03 | 3.19 3.19", "N6 | 1.39 -1.11 2.83 | 0.00 0.00 0.09 | -0.07 0.00 | -2.34 -2.39", "N7 | 1.39 -1.11 -2.84 | 0.00 0.00 -0.09 | -0.07 0.00 | -2.34 -2.39"]}, "curves_in_HSE06": {"columns": "x | Q in u½Å | the cell's energy in eV above its own minimum, of Fe_Si(0) | of Fe_Si(-1). Brackets mark a point that the curve leaves out, as one charge's electrons are changing their state there or before it, and a dash one that wasn't obtained.", "points": ["-2.57 | -2.44 | 2.589 | 5.667", "-1.87 | -1.77 | 1.391 | 3.808", "-1.21 | -1.15 | 0.595 | 2.354", "-0.58 | -0.55 | 0.139 | 1.254", "0.00 | 0.00 | 0.000 | 0.519", "0.25 | 0.24 | 0.026 | 0.297", "0.50 | 0.47 | 0.103 | 0.134", "0.75 | 0.71 | 0.229 | 0.034", "1.00 | 0.95 | (0.397) | 0.000", "1.51 | 1.43 | (0.671) | 0.149", "2.02 | 1.91 | – | 0.614", "2.51 | 2.39 | – | 1.416", "3.02 | 2.86 | – | 2.619"]}, "host_crystal": {"primitive_cell_Å": ["0.0000 0.0000 -2.9061", "3.8027 -6.5865 0.0000", "-7.6055 0.0000 0.0000"], "supercell_matrix": [[0, 2, 1], [0, 1, -1], [-4, -1, 0]], "nearest_image_Å": 13.2, "means_over_directions_in_r²SCAN": {"optical_permittivity": 4.02, "static_permittivity": 7.75, "mean_longitudinal_optical_phonon_meV": 130}, "masses_of_one_band_and_valley_in_HSE06": {"electron": {"density_of_states": 0.71, "harmonic_mean": 0.47}, "hole": {"density_of_states": 1.0, "harmonic_mean": 0.96}}}, "notes_on_the_results": {"notes_with_values_in_HSE06_unless_they_name_another_method": ["In the search for starts Fe_Si(0) had another spin within 0.1 eV, so its spin is undecided.", "Fe_Si(0) has opposed moments, and may be a broken-symmetry stand-in for its true spin state."]}, "run_times": ["HSE06 relaxation and search for lower electronic states in our DFT code, 3 runs (168 atoms): 20 to 30 s each on one H200.", "HSE06 in our DFT code: both charges' relaxations, the points of both curves, and the searches for lower electronic states (168 atoms): 182 s on one H200.", "HSE06 relaxation of the perfect supercell, and band edges in the primitive cell, in our DFT code (168 atoms): 27 s on one H200.", "HSE06 electron–phonon couplings with the band edges in our DFT code (168 atoms): 117 s on one H200.", "DD-r²SCAN in our DFT code: both charges' relaxations, the points of both curves, and the searches for lower electronic states (168 atoms): 223 s on one H200.", "DD-r²SCAN relaxation of the perfect supercell, and band edges in the primitive cell, in our DFT code (168 atoms): 17 s on one H200.", "HISS in our DFT code: both charges' relaxations, the points of both curves, and the searches for lower electronic states (168 atoms): 243 s on one H200.", "HISS relaxation of the perfect supercell, and band edges in the primitive cell, in our DFT code (168 atoms): 37 s on one H200.", "r²SCAN in our DFT code: both charges' relaxations, the points of both curves, and the searches for lower electronic states (168 atoms): 501 s on 32 vCPUs (AMD EPYC).", "r²SCAN relaxation of the perfect supercell, and band edges in the primitive cell, in our DFT code (168 atoms): 12 s on 32 vCPUs (AMD EPYC)."]}